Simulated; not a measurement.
{"property": "binding energies and charge levels of a defect pair", "host": "silicon", "formula": "Si", "space_group": "Fd-3m", "defect": "Ga on a site of Si next to In on a site of Si", "symbol": "Ga_Si–In_Si", "method": "The defects' values and the gaps are calculated by DFT, and not measured. The main ones are the hybrid HSE06's, with r²SCAN's beside them where those were obtained. The program is the DFT code, a plane-wave PAW code, at 420 eV, with one mean-value k-point in each supercell. In every functional the cell is held at r²SCAN's lattice, and the host's sites and the distances between them are r²SCAN's. At each charge r²SCAN relaxed many starts in the small cell (sites, bonds made or broken, spins and random moves), and the best of those in the main cell. HSE06 then relaxed the best few at the charges that might be stable, with further starts where a carrier might settle on one atom. In the main cell the lowest states' energies add r²SCAN's change from that k-point to a 2×2×2 mesh. Charged cells have Kumagai and Oba's correction (Phys. Rev. B 89, 195205), by our own code, with the static permittivity. Band edges are the perfect crystal's in the same functional, a hybrid's from a coarse mesh plus r²SCAN's change to a fine one, and they aren't shifted to the measured gap. As a check of the size, r²SCAN's lowest structures were relaxed again in the large cell. There is no spin–orbit coupling, dispersion term or vibrational energy. Each run's spin is collinear and fixed. Open shells with no net spin were tried only on dangling bonds in a covalent crystal, or where some moments had turned over by themselves. Holes on separate anions were mostly tried only with parallel spins, so their net spin is undecided.", "known_error": "Against 60 measured levels of pairs, most of them in Si and none a deep one in an oxide, this method's HSE06 missed by 0.09 eV on average and by at most 0.42, so close levels or spins may be in the wrong order, and 14 of the 60 came out metastable or at or beyond a band's edge. Against 18 measured binding energies HSE06 missed by 0.21 eV on average and by at most 0.74, nearly always binding too strongly. Other functionals' values weren't checked against measurements. Levels in wide-gap oxides and nitrides are probably less sure, since they move with the share of exact exchange. The large cell moved about 95% of r²SCAN's levels and bindings by 0.09 eV or less, though it tends to move a layered host's further. Searching 61 defects again, with three times the random moves, found a lower state in HSE06 for 5 of them, by 0.2 to 0.5 eV, and at 7 of 183 stable charges.", "definitions": "The two parts are nearest neighbours of their kinds of site, and an interstitial lies beside its partner or on an atom beside it. A binding energy is the separate parts' energy less the pair's, so it's positive where they attract. At a fixed charge the parts share it in the cheapest way that their counted states allow, which may leave a hole (h⁺) or an electron (e⁻) to the crystal. At a given Fermi level each has its own stable charge, and electrons come and go at that level. A neutral defect is the lowest of its neutral state and its charged ones with their carriers given to the crystal, at the band's edge or self-trapped. Each charge has the lowest sites, shape and spin that were found for it, so a level may join states on unlike sites. Levels are thermodynamic. Stable charges, structures and unlabelled values are HSE06's. A level at or just beyond an edge is of a localised state, and may lie inside the real gap, above all where HSE06's is too narrow. Another functional's values are for the same charges, from its own valence band, and may lie outside its own gap. They're left out where no such state was obtained in it, or its lowest isn't counted. A state isn't counted if a carrier has over 30% of its weight spread on the far half of the atoms, so shallow, hydrogen-like levels are missing, and such a donor or acceptor shows as charged across the gap. Nor is one in which the host breaks down at an extreme charge, by joining its anions with more holes than the parts bring or by further atoms leaving their sites, though most that have a milder charge's shape do count, as do most pairs with v_O at +2. Such states weren't searched in full. A state's energy is its cell's less the perfect cell's, with its electrons exchanged at the valence band's top and no reservoir for its atoms. Its nearest atoms are in Å from its middle. An atom's moment is the spin in its share of the cell, which can be a neighbour's dangling bond's. A small v is a vacancy.", "notes_with_values_in_HSE06_unless_they_name_another_method": [], "band_gap_eV": {"HSE06": 1.14, "r2SCAN": 0.77}, "binding_energies": {"at_fixed_charge": [{"reaction": "Ga_Si(-1) + In_Si(0) + h⁺ → Ga_Si–In_Si(0)", "binding_eV": {"HSE06": 0.98}}, {"reaction": "Ga_Si(-1) + In_Si(0) → Ga_Si–In_Si(-1)", "binding_eV": {"HSE06": 0.33}}, {"reaction": "Ga_Si(-1) + In_Si(-1) → Ga_Si–In_Si(-2)", "binding_eV": {"HSE06": -0.63, "r2SCAN": -0.6, "r2SCAN_in_the_large_cell": -0.58}}], "by_fermi_level_in_HSE06": [{"fermi_level": "the valence band's top", "reaction": "Ga_Si(-1) + In_Si(0) → Ga_Si–In_Si(0) + e⁻", "binding_eV": {"HSE06": 0.98}}, {"fermi_level": "mid-gap", "reaction": "Ga_Si(-1) + In_Si(-1) → Ga_Si–In_Si(0) + 2 e⁻", "binding_eV": {"HSE06": -0.02}}, {"fermi_level": "the conduction band's bottom", "reaction": "Ga_Si(-1) + In_Si(-1) → Ga_Si–In_Si(-2)", "binding_eV": {"HSE06": -0.63}}], "between_neutral_defects_in_HSE06": {"binding_eV": {"HSE06": 0.98}, "with_their_carriers_in_the_crystal": ["Ga_Si(-1)"]}, "further_apart_in_r2SCAN": {"charge": -2, "about": "Some pairings beyond nearest neighbours, on the nearest pair's kinds of site, each relaxed once at its spin, with no search. A negative energy means that it's bound more strongly.", "pairings": [{"sites_apart_Å": 3.85, "energy_above_the_nearest_pair_eV": {"r2SCAN": -0.27}}, {"sites_apart_Å": 4.52, "energy_above_the_nearest_pair_eV": {"r2SCAN": -0.38}}, {"sites_apart_Å": 5.45, "energy_above_the_nearest_pair_eV": {"r2SCAN": -0.39}}]}}, "stable_charges_in_HSE06": [0, -1, -2], "charge_transition_levels": [{"transition": "(0/-1)", "above_valence_band_eV": {"HSE06": 0.65, "r2SCAN": 0.4, "r2SCAN_in_the_large_cell": 0.42}, "below_conduction_band_in_HSE06_eV": 0.49}, {"transition": "(-1/-2)", "above_valence_band_eV": {"HSE06": 1.09, "r2SCAN": 0.86, "r2SCAN_in_the_large_cell": 0.85}, "below_conduction_band_in_HSE06_eV": 0.05}], "parts_alone": {"Ga_Si": {"stable_charges_in_HSE06": [-1], "charge_transition_levels": []}, "In_Si": {"stable_charges_in_HSE06": [0, -1], "charge_transition_levels": [{"transition": "(0/-1)", "above_valence_band_eV": {"HSE06": 0.14}, "below_conduction_band_in_HSE06_eV": 1.01}]}}, "states": [{"method": "HSE06, with r²SCAN's change to the finer mesh in its energy", "charge": 0, "stable_for_fermi_levels_eV": [0.0, 0.65], "net_spin_μB": 0, "structure": "One Ga lies 0.41 Å from a 4-fold site of Si, with 3 Si at 2.36 Å and 1 In at 3.00 Å. One In lies on a 4-fold site of Si, with 3 Si at 2.50 to 2.51 Å and 1 Ga at 3.00 Å. Those two atoms are 3.00 Å apart.", "energy_eV": {"HSE06": -8110.564}, "of_which_Kumagai_Oba_correction_eV": 0, "nearest_atoms": ["Ga 0.87 -0.86 -0.87", "In -0.87 0.86 0.87", "Si 2.03 0.84 -2.03", "Si -0.85 -2.01 -2.01", "Si 2.01 -2.01 0.85", "Si -2.19 -0.81 2.19", "Si 0.82 2.17 2.18", "Si -2.17 2.17 -0.82"], "next_state_found": {"method": "HSE06", "higher_by_eV": {"HSE06": 0.49}, "net_spin_μB": 2, "structure": "One Ga lies on a 4-fold site of Si, with 3 Si at 2.35 to 2.38 Å and 1 In at 2.67 Å. One In lies on a 4-fold site of Si, with 3 Si at 2.51 to 2.56 Å and 1 Ga at 2.67 Å. Those two atoms are 2.67 Å apart. Its largest moments, in μB, are 0.30 on In, 0.29 on Ga, 0.14 on Si and 0.14 on Si."}}, {"method": "HSE06, with r²SCAN's change to the finer mesh in its energy", "charge": -1, "stable_for_fermi_levels_eV": [0.65, 1.09], "net_spin_μB": 1, "structure": "One Ga lies on a 4-fold site of Si, with 3 Si at 2.36 Å and 1 In at 2.70 Å. One In lies on a 4-fold site of Si, with 3 Si at 2.51 to 2.52 Å and 1 Ga at 2.70 Å. Those two atoms are 2.70 Å apart. Its largest moments, in μB, are 0.28 on Ga and 0.23 on In.", "energy_eV": {"HSE06": -8109.91}, "of_which_Kumagai_Oba_correction_eV": 0.059, "nearest_atoms": ["Ga 0.78 -0.78 -0.78", "In -0.78 0.78 0.78", "Si 2.02 0.80 -2.02", "Si 2.02 -2.02 0.81", "Si -0.81 -2.02 -2.02", "Si -2.19 -0.76 2.19", "Si 0.76 2.18 2.18", "Si -2.18 2.18 -0.76"]}, {"method": "HSE06, with r²SCAN's change to the finer mesh in its energy", "charge": -2, "stable_for_fermi_levels_eV": [1.09, 1.14], "net_spin_μB": 0, "structure": "One Ga lies on a 4-fold site of Si, with 3 Si at 2.36 Å and 1 In at 2.53 Å. One In lies on a 4-fold site of Si, with 3 Si at 2.52 Å and 1 Ga at 2.53 Å. Those two atoms are 2.53 Å apart.", "energy_eV": {"HSE06": -8108.819}, "of_which_Kumagai_Oba_correction_eV": 0.319, "nearest_atoms": ["Ga -0.73 -0.73 0.73", "In 0.73 0.73 -0.73", "Si -2.02 -2.02 -0.76", "Si 0.76 -2.02 2.02", "Si -2.02 0.76 2.02", "Si 2.19 2.19 0.71", "Si -0.71 2.19 -2.19", "Si 2.19 -0.71 -2.19"]}], "search": {"charges_tried": [-4, -3, -2, -1, 0, 1, 2], "r2SCAN_relaxations_in_the_small_cell": 230, "r2SCAN_relaxations_in_the_main_cell": 17, "HSE06_relaxations": 9}, "host_crystal": {"lattice": "relaxed in r²SCAN", "primitive_cell_Å": ["0.0000 2.7221 -2.7221", "-2.7221 -2.7221 0.0000", "0.0000 2.7221 2.7221"], "atoms_Å": ["Si -2.0415 0.6805 -2.0416", "Si -0.6805 2.0416 2.0416"], "static_permittivity_in_r2SCAN_xx_yy_zz": [11.7, 11.7, 11.7], "supercells": {"small": {"atoms": 64, "nearest_image_Å": 10.9}, "main": {"atoms": 216, "nearest_image_Å": 16.3, "matrix": [[-3, -6, -3], [-3, 0, 3], [-3, 0, -3]], "k_point": [0.23, -0.23, -0.25]}, "large": {"atoms": 512, "nearest_image_Å": 21.8}}}, "run_times": ["search of many r²SCAN relaxations, four at a time, in the small cell, 11 runs (64 atoms): 272 to 871 s each on 16 vCPUs (AMD EPYC, Intel Xeon).", "r²SCAN relaxation, in the main cell, 21 runs: 70 to 248 s each on 8 vCPUs (AMD EPYC, Intel Xeon).", "HSE06 band edges, in the primitive cell (2 atoms): 7 s on 32 vCPUs (AMD EPYC).", "r²SCAN band edges, in the primitive cell, 2 runs (2 atoms): 6 to 14 s each on 32 vCPUs (AMD EPYC).", "HSE06 relaxation, in the main cell, 10 runs: 7 to 18 s each on one H100.", "r²SCAN single point, in the main cell on 2×2×2 k-points, 10 runs: 87 to 275 s each on 16 vCPUs (AMD EPYC).", "r²SCAN single point, in the main cell, 3 runs: 61 to 146 s each on 8 vCPUs (AMD EPYC).", "r²SCAN relaxation, in the large cell: 113 s on 32 vCPUs (AMD EPYC).", "r²SCAN relaxation, in the large cell, 3 runs: 9 to 16 s each on one H100."]}